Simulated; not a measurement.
{"formula": "TaGa3", "space_group": "I4/mmm", "property": "Seebeck coefficient against doping and temperature", "of": {"carriers": "holes"}, "method": {"name": "Boltzmann equation at a constant relaxation time, on HSE06's bands with spin–orbit coupling, as our own script fitted them to its levels and r²SCAN's", "program": "The DFT code and BoltzTraP2 26.3.1", "known_error": "In our tests on five undoped semimetals at 300 K, it had the wrong sign in two, and missed the measured coefficients by 8 to 79 μV/K, while it gave another, Fe₂VAl, a false gap of about 1 eV. In later tests with the DFT code on ScAs and WSi₂, whose bands overlap by over 1 eV, it had the right signs, and missed their small coefficients by up to 7 μV/K. Our only test on a doped crystal whose bands overlap by over 0.1 eV in r²SCAN was Cu₃SbSe₄, which is really a semiconductor, and there it missed measured coefficients by up to 370 μV/K."}, "notes": ["Each mass is that of one parabolic band with as many holes and the same conductivity or Seebeck coefficient. Those are of the holes alone, and count the undoped crystal's own among them.", "The values without an axis are for grains of all orientations side by side.", "While one sign of carrier conducts, the coefficient depends on how the relaxation time changes with energy, and not on its length. The second set of values has scattering in proportion to the density of states, which in doped crystals missed measurements by more, nearly always falling short, and sometimes had the wrong sign. Among undoped semimetals it had the measured sign in CoSi, NbP, NbAs, TaAs and ScAs, but on r²SCAN's bands not in Fe₂VAl.", "Doping only moves the Fermi level in the static crystal's bands, which is crude at 10²¹ per cm³. Phonon drag and polarons are left out, and whether the crystal can be so doped or so heated isn't calculated."], "caution": "Some of these results are doubtful; see the notes after them.", "structure": {"cell": {"a": 3.789, "c": 8.668}, "sites": [["Ta", "2a", 0, 0, 0], ["Ga", "2b", 0, 0, 0.5], ["Ga", "4d", 0, 0.5, 0.25]], "relaxed_in": "r²SCAN", "starting_structure": "a calculated one from the Materials Project"}, "values": {"net_doping_per_cm3": [1e+18, 1e+19, 1e+20, 1e+21], "seebeck_coefficient_microvolt_per_K": {"300 K": [-10, -10, -10, 19], "600 K": [-14, -13, -10, 27], "900 K": [-16, -16, -12, 28]}, "seebeck_coefficient_with_scattering_by_density_of_states_microvolt_per_K": {"300 K": [2, 2, -2, 11], "600 K": [-9, -9, -8, 14], "900 K": [-9, -8, -6, 16]}, "seebeck_coefficient_by_axis_microvolt_per_K": {"a": {"300 K": [0, 0, -1, 13], "600 K": [-1, -1, 1, 21], "900 K": [-6, -6, -3, 23]}, "c": {"300 K": [-44, -44, -44, 49], "600 K": [-56, -56, -51, 51], "900 K": [-48, -48, -42, 44]}}, "conductivity_over_relaxation_time_1e18_per_ohm_m_s": {"300 K": [83, 83, 82, 83], "600 K": [86, 86, 85, 90], "900 K": [94, 94, 94, 99]}, "conductivity_over_relaxation_time_by_axis_1e18_per_ohm_m_s": {"a": {"300 K": [98, 98, 98, 100], "600 K": [100, 100, 100, 110], "900 K": [110, 110, 110, 110]}, "c": {"300 K": [53, 53, 49, 39], "600 K": [59, 59, 56, 52], "900 K": [70, 70, 68, 67]}}, "undoped_seebeck_coefficient_microvolt_per_K": {"300 K": -10, "600 K": -14, "900 K": -17}, "undoped_seebeck_coefficient_with_scattering_by_density_of_states_microvolt_per_K": {"300 K": 2, "600 K": -9, "900 K": -9}, "undoped_seebeck_coefficient_by_axis_microvolt_per_K": {"a": {"300 K": 0, "600 K": -1, "900 K": -6}, "c": {"300 K": -44, "600 K": -56, "900 K": -48}}, "undoped_conductivity_over_relaxation_time_1e18_per_ohm_m_s": {"300 K": 83, "600 K": 86, "900 K": 94}, "undoped_conductivity_over_relaxation_time_by_axis_1e18_per_ohm_m_s": {"a": {"300 K": 98, "600 K": 100, "900 K": 110}, "c": {"300 K": 53, "600 K": 59, "900 K": 70}}, "undoped_carriers_of_each_sign_per_cm3": {"300 K": 3.7e+20, "600 K": 4.5e+20, "900 K": 5.6e+20}, "fermi_level_below_the_valence_band_top_eV": {"300 K": [0.54, 0.54, 0.55, 0.68], "600 K": [0.54, 0.54, 0.55, 0.67], "900 K": [0.54, 0.54, 0.55, 0.67]}, "conductivity_mass_in_electron_masses": {"300 K": [0.2, 0.2, 0.22, 0.36], "600 K": [0.24, 0.24, 0.25, 0.37], "900 K": [0.28, 0.28, 0.29, 0.39]}, "seebeck_mass_in_electron_masses": {"300 K": [0.35, 0.35, 0.35, 0.95], "600 K": [0.49, 0.49, 0.51, 0.88], "900 K": [0.6, 0.6, 0.62, 0.85]}, "highest_power_factor_over_relaxation_time_1e10_W_per_m_K2_s": {"300 K": 3.0, "600 K": 6.4, "900 K": 7.6}, "doping_at_that_power_factor_per_cm3": {"300 K": 1e+21, "600 K": 1e+21, "900 K": 1e+21}, "seebeck_coefficient_at_that_power_factor_microvolt_per_K": {"300 K": 19, "600 K": 27, "900 K": 28}, "overlap_of_these_bands_eV": 0.67}, "ground_state": {"method": "r²SCAN", "program": "dft", "energy_above_hull_meV_per_atom": 5, "magnetic_order": "none"}, "notes_on_the_results": {"notes": ["The bands are r²SCAN's, corrected by a fit to HSE06's own levels at 93 k-points. Near the edges the fit misses a point that is left out of it by about 17 meV, on average.", "The bands have an overlap of 0.67 eV, against an overlap of 0.56 eV in r²SCAN with spin–orbit coupling. A narrow gap or an overlap can change much with the method, and these results with it.", "Within 0.3 eV of their top, the valence bands have maxima at a point near k = (0, 0, 0.44) (2 valleys). Here k is in the reciprocal axes of the conventional cell. Valleys with a barrier of under 15 meV between them count as one.", "BoltzTraP2 interpolated the bands from 823 k-points that symmetry leaves distinct, and misses further points in and around the overlap by about 6 meV.", "If the real crystal has a gap, even HSE06 may leave it too narrow or closed, since the structure was relaxed without one, which can move the bonds that set it.", "The undoped crystal's own electrons and holes change the coefficient by 10 μV/K or more up to 10²⁰ per cm³ at 300 K, up to 10²¹ at 600 K and up to 10²¹ at 900 K, and the second set's often at heavier doping and lower temperature too. Those values, of which some even have their sign reversed, hang on the overlap, and on giving electrons and holes the same relaxation time.", "The undoped values hang on the overlap, and the coefficient above all on the assumption that electrons and holes have the same relaxation time. At 300 K the two sets disagree even in its sign, so the bands alone don't settle it.", "The highest power factor is sought among the dopings of 10¹⁷ to 10²¹ per cm³ that give the coefficient the carriers' own sign, and leave the Fermi level within 0.5 eV of the overlap. At 300, 600 and 900 K it is still rising at one of those limits. At 300, 600 and 900 K its coefficient is under 100 μV/K in size, so the carriers' own conduction of heat would leave a poor thermoelectric."]}, "run_times": {"this_property": ["r²SCAN+SOC single point with band energies, 7 runs (4 atoms, 864 k-points): from 9 s (bands at 66 k-points) to 13 s (bands at 126 k-points) on 16 vCPUs (AMD EPYC), summing to 79 s.", "r²SCAN+SOC single point with band energies, 4 runs (4 atoms, 864 k-points): from 13 s (bands at 5 k-points) to 17 s (bands at 47 k-points) on 4 vCPUs (AMD EPYC), summing to 60 s.", "Gaussian-process model of a hybrid's correction to the bands, 5 runs: 1 to 2 s each on 4 vCPUs (Intel Xeon), summing to 7 s.", "HSE06+SOC single point with band energies, 4 runs (4 atoms, 147 k-points, light settings): from 4.6 min (bands at 17 k-points) to 7.5 min (bands at 22 k-points) on 16 vCPUs (AMD EPYC), summing to 22 min.", "BoltzTraP2, band interpolation and Boltzmann transport (4 atoms, 6 bands, 823 irreducible k-points): 35 s on 4 vCPUs (Intel Xeon).", "BoltzTraP2, band interpolation and search for valleys (4 atoms, 6 bands, 823 irreducible k-points): 31 s on 4 vCPUs (Intel Xeon).", "Together these used 6.4 vCPU-hours."]}}